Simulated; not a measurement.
{"fragment": "CH3CH2C(O)CCHCHCH", "formula": "C7H8O", "face": "Co(0001)", "about": "Part of a network of reactions for the thermal atomic layer deposition of Co on itself. The slab was cut from the crystal at rev-vdW-DF2's lattice (a = 2.478, c = 4.003 Å), and is 6.0 Å thick, with its lowest 50% of atoms held. It's a magnet in rev-vdW-DF2, with up to 1.7 μB on an atom, and the learned potentials that proposed its structures take no spin. In rev-vdW-DF2's tests of this slab with Cl, CO and an adatom, a finer k-mesh than the energies' moved an energy of adsorption by up to 0.02 eV (1.2%), a wider cell (where the site was the same) by 0.01 eV (0.7%), and more held layers by 0.02 eV (0.9%), where the percentages are of those energies' mean size. r²SCAN+rVV10 makes the clean slab a stronger magnet than rev-vdW-DF2 does (1.80 μB an atom against 1.67), and can stand apart on it: counted from CH₄ and H₂, it puts a C atom 0.67 eV higher, against at most 0.13 on the pure metals without spin.", "method": "Plane-wave PAW DFT. rev-vdW-DF2 made the structures and vibrations, from starts that learned potentials proposed, and r²SCAN+rVV10, optB88-vdW and RPBE are single points on those structures. optB88-vdW is close kin to rev-vdW-DF2, so their agreement shows little, and RPBE has no dispersion, so it binds large fragments too weakly. A star marks what is adsorbed. Each fragment is alone in its cell on a clean face, where a film that grows is crowded and rough. Energies are electronic, with no zero-point energy unless they say so. The slab is Co64, with its lowest 32 atoms held, in a cell of 0.85 nm² by 25 Å, with a dipole correction. Its k-mesh is 2×2 shifted for structures and 3×3 shifted for energies, which are extrapolated from a Gaussian smearing of 0.2 eV. Each energy had a search for lower electronic states. rev-vdW-DF2's also tested for a magnet, and the other methods have spin only where it found one. Free molecules and solids were relaxed in rev-vdW-DF2 too, in cells and meshes of their own, and each method has one cutoff for them and the slab. Atoms count as bonded within 1.22 times the sum of their covalent radii plus 0.1 Å, and hollows of different stacking aren't told apart. Wavenumbers are with the slab held still, so by the reduced mass the stretch of a bond to one of its atoms is too low, by up to about half where that atom is much the lighter.", "search": "The learned potential PET-MAD relaxed 112 starts, which were made by docking it at random sites. It then tried 96 changes to the lowest. Another learned potential relaxed 144 more starts. DFT relaxed 5 of the proposed structures.", "known_errors": ["Against 9 binding energies of H, O and small molecules on Ru, Rh and Ir, derived from measurements, the mean absolute error was 0.33 eV (29% of the mean size) in rev-vdW-DF2, 0.49 (43%) in r²SCAN+rVV10, 0.33 (29%) in optB88-vdW and 0.29 (25%) in RPBE. In rev-vdW-DF2, all of them were too strong. RPBE's error is mostly that of NH₃ and two alkanes, which it binds too weakly or not at all. In rev-vdW-DF2, 7 differences between them of over 0.2 eV (0.61 on average) were 25% off, and 100% had the right sign. So rev-vdW-DF2 missed our pass mark (0.2 eV and 25%, with differences under 50% off and 85% right in sign). Trends between faces are barely tested. No measured case had a halogen, a precursor or a large ligand, or was on Mo or a compound.", "A random 75 early fragments were searched again, about three times as hard and from another seed. In rev-vdW-DF2 that found a state over 0.1 eV lower (3% of a mean formation energy) in 6 of them, by at most 0.8 eV. The larger ones among them had had about 50 to 65 starts on PET-MAD, where later ones have 112."], "first_starts_that_became_something_else_on_PET-MAD": {"cyclo[C(C(CH2CH3)(O))CHCHCH]*": 2, "CH3CH2C(O)CCHCCH* + H*": 2, "CH3CH2C(O)CCCHCH* + H*": 2, "CH3CH2C(O)CCHCHC* + H*": 1, "others": 2}, "formation_energy_eV": {"reaction": "7 CH4(g) + H2O(g) → CH3CH2C(O)CCHCHCH* + 11 H2(g)", "rev-vdW-DF2": 6.2, "r²SCAN+rVV10": 7.2, "optB88-vdW": 6.28, "RPBE": 9.39, "range": "3.19 eV, 44% of their mean size (1.00 eV without RPBE)", "signs": "agree"}, "in_rev-vdW-DF2": {"bonded": "C to 3 Co (×2); C to 1 Co (×3); O to 2 Co", "bonds_to_the_slab_Å": {"C1–Co(s)": [1.94, 1.98, 1.99], "C3–Co(s)": [2.14], "C5–Co(s)": [2.07], "C7–Co(s)": [1.92, 2.02, 2.28], "C8–Co(s)": [2.06], "O9–Co(s)": [2.0, 2.07]}, "own_bonds_Å": {"C1–C3": 1.44, "C3–C5": 1.44, "C5–C7": 1.46, "C7–C8": 1.44, "C8–O9": 1.36, "C8–C10": 1.51, "C10–C13": 1.52}, "bader_charge_e": -1.33, "bader_charges_e": {"C1": -0.45, "C3": -0.08, "C5": -0.12, "C7": -0.31, "C8": 0.47, "O9": -1.06, "C10": 0.06, "C13": 0.02}, "work_function_eV": {"clean": 5.21, "with_it": 4.12}, "d_band_centre_of_the_bonded_atoms_when_clean_eV": -1.39, "moment_of_the_cell_μB": {"clean": 106.89, "with_it": 104.01}, "largest_move_of_a_slab_atom_Å": 0.18, "wavenumbers_cm-1": "70 95 115 157 196 203 238 275 290 311 330 389 413 476 487 530 598 638 675 742 762 795 840 964 967 1008 1037 1054 1076 1120 1174 1227 1243 1308 1324 1350 1355 1403 1423 1435 2653 2867 2895 2969 2980 3022 3023 3037", "poses_and_their_eV_above_it_on_the_structures_mesh": [["C to 3 Co (×2); C to 1 Co (×3); O to 2 Co", 0.0], ["C to 3 Co (×2); C to 1 Co (×3); O to 2 Co", 0.07], ["C to 3 Co; C to 1 Co (×3); C to 2 Co; O to 2 Co", 0.19]], "structure_Å": "C1 0.00 0.00 1.39; H2 0.07 0.99 1.92; C3 0.60 -1.14 2.04; H4 1.44 -1.05 2.74; C5 -0.24 -2.31 2.07; H6 -0.07 -3.10 2.79; C7 -1.56 -2.01 1.50; C8 -2.81 -2.55 1.97; O9 -3.96 -1.92 1.62; C10 -2.90 -3.48 3.16; H11 -2.83 -2.84 4.06; H12 -2.00 -4.12 3.17; C13 -4.16 -4.33 3.23; H14 -5.07 -3.72 3.21; H15 -4.21 -5.03 2.38; H16 -4.16 -4.93 4.15; Co(s) -1.35 -0.66 0.15; Co(s) -0.02 1.44 0.01; Co(s) 1.25 -0.74 0.04; Co(s) 0.00 -2.90 0.10; Co(s) -2.46 -2.98 -0.02; Co(s) -4.99 -2.86 0.08; Co(s) -3.79 -0.67 0.06"}, "run_times": ["a search for a fragment's poses with the learned potential PET-MAD (80 atoms): 941 s on 16 vCPUs (Intel Xeon).", "relaxations with a learned potential, and not DFT (80 atoms): 33 s on one shared H100.", "rev-vdW-DF2 relaxation of a slab, 6 runs (64 to 80 atoms): 82 to 505 s each on 16 vCPUs (AMD EPYC, Intel Xeon).", "rev-vdW-DF2 single point on a slab, with a search for lower electronic states, 3 runs (64 to 80 atoms): 125 to 431 s each on 16 vCPUs (AMD EPYC, Intel Xeon).", "r²SCAN+rVV10 single point on a slab, with a search for lower electronic states, 2 runs (64 to 80 atoms): 301 to 713 s each on 16 vCPUs (AMD EPYC, Intel Xeon).", "optB88-vdW single point on a slab, with a search for lower electronic states, 2 runs (64 to 80 atoms): 136 to 637 s each on 16 vCPUs (AMD EPYC, Intel Xeon).", "RPBE single point on a slab, with a search for lower electronic states, 2 runs (64 to 80 atoms): 103 to 497 s each on 16 vCPUs (AMD EPYC, Intel Xeon).", "rev-vdW-DF2 force constants of an adsorbate by finite differences in the DFT code, 3 runs (80 atoms): 729 to 1,724 s each on 16 vCPUs (AMD EPYC, Intel Xeon)."]}